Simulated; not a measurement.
{"formula": "Y3Cu2Sn4", "space_group": "C2/m", "property": "Bader charges", "method": {"name": "r²SCAN, with Bader's analysis of the density", "program": "our DFT code", "known_error": "In our tests on over 100 crystals, our DFT code's and VASP's mean charges of an element differed by 0.01 e in the median, and by about 0.3 e at most, in perchlorates, where our DFT code's match a calculation with all the electrons."}, "notes": ["Sites are numbered by element in the order of the structure's list, and are given only where an element's atoms differ by 0.05 e or more.", "A Bader charge is not an oxidation state: in a salt it's usually smaller, and in an alloy it also counts how the atoms share the space.", "Our own script averages the atoms' charges, and gives any maximum of the density on a bond between two like atoms of a non-metal or metalloid to those atoms.", "Electrons between the atoms, as in an electride, count as an atom's unless the density has a maximum there.", "The values leave out spin–orbit coupling."], "structure": {"cell": {"a": 11.429, "b": 4.405, "c": 8.588, "beta": 105.34}, "sites": [["Y", "2a", 0, 0, 0], ["Y", "4i", 0.3717, 0, 0.3089], ["Cu", "4i", 0.2937, 0, 0.6059], ["Sn", "4i", 0.0797, 0, 0.3838], ["Sn", "4i", 0.2967, 0, 0.915]], "relaxed_in": "r²SCAN", "starting_structure": "a calculated one from the Alexandria database"}, "values": {"mean_charges_e": {"Y": 1.58, "Cu": -0.43, "Sn": -0.97}, "charges_of_unlike_sites_e": {"Y1": 1.55, "Y2": 1.6, "Sn1": -0.88, "Sn2": -1.06}, "mean_basin_volumes_Å3": {"Y": 17.3, "Cu": 16.4, "Sn": 31.0}}, "ground_state": {"method": "r²SCAN", "program": "our DFT code", "energy_above_hull_meV_per_atom": 43, "magnetic_order": "none"}, "run_times": {"this_property": ["Our DFT code, r²SCAN single point with Bader charges (9 atoms, 480 k-points): 17 s on 16 vCPUs (AMD EPYC)."]}}